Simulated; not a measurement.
{"film": "amorphous In–Ga oxide (In:Ga = 3:1)", "defect": "an oxygen vacancy", "method": "Plane-wave PAW DFT in VASP 6.6.1, with the potentials In_d, Ga_d_GW, Zn, O and H, at 450 eV, in a periodic amorphous cell of about 72 metal atoms, made self-consistent at the one k-point (¼, ¼, ¼). Each run begins with a rough one in PBEsol, which in a charged cell gives a BRMIX warning, as it starts from neutral atoms. Every run is a single point at a structure that r²SCAN relaxed in our DFT code, in a cell that a learned potential had quenched. A defect's structure is a minimum from a search about one site. It needn't be the lowest there, nor its charge the stable one. The cell has one defect for about 100 O, and a uniform background cancels any charge. Its O are matched to the perfect film's by the least movement, which also names any vacant site, and a distance from the defect is from the nearest of that site and its H. r²SCAN and LAK are meta-GGAs, and HSE06 is a screened hybrid. A hyperfine coupling, as ESR or ENDOR sees it, is between the cell's one unpaired electron and a nucleus, with the atoms at rest, scalar relativity and no spin–orbit coupling. It has an isotropic (Fermi contact) part and a dipolar one, and its principal values include both. The core's polarisation is included for O, and left out for the metals. The nuclear g-factors are 5.586 for ¹H, −0.758 for ¹⁷O, 1.231 for ¹¹⁵In, 1.344 for ⁶⁹Ga and 0.350 for ⁶⁷Zn, from PySCF's table. An atom's spin is that within its own sphere, so the atoms' spins add up to less than one, and H's small sphere holds only about 37% of a neutral H atom's. The spread is the share of the atoms over which the spin lies, by the participation ratio of their spins' sizes. The pattern's standard deviation is that in field of all the ESR lines together, resolved splittings included, from the couplings of all the cell's In, Ga and H, taken as those isotopes, over all directions, at a g of 2 and in a much greater field. It isn't one line's width, and where one nucleus gives most of it, ESR may see separate lines. In, Ga and Zn count as bonded to O within 2.65, 2.35 and 2.5 Å, and to H within 2.45, 2.2 and 2.25, and H to O within 1.3.", "film's_making": "The film is modelled by 8 cubic, periodic and stoichiometric cells of 180 atoms, with no surface and no hydrogen of their own. A learned potential cooled each from a melt, at 10 K/ps from 1,900 to 700 K, at no pressure. r²SCAN relaxed the cells to zero pressure, though a cube keeps a shear stress of about 1 GPa, and aged them: it put a vacancy (neutral, and +2) or a proton at each O, or a hydride beside each metal atom, relaxed, undid that and relaxed again, and kept any form that was over 0.04 eV lower with no O–O or metal–metal bond. A wider search can still find lower ones. A sputtered or ALD film isn't made so, and its structure may differ.", "known_errors": "Such a form is almost never the stable one, and many sites have none. Of about 2,100, 99% lay over the mean of the two neighbouring charges in HSE06, and a neutral H atom by 1.7 to 3.2 eV. In eight small radicals in r²SCAN, each element's largest principal values were on average within 3% of those of PySCF with all electrons. In another, whose spin lies in a p orbital of O, r²SCAN's isotropic part there was 50% too large, and HSE06's 4%. At a Zn with spin in its d shell, the core's term that is left out can exceed the isotropic coupling. In six defects' cells in r²SCAN, four k-points moved the largest isotropic coupling by at most 3%, though in three the gap closed, so a larger cell, which wasn't tried, might not hold the electron so. LAK's and HSE06's values are at r²SCAN's structure, and would differ at their own. No second code has repeated a film.", "lab_check": "Against the largest principal values at ten nuclei, of interstitial Zn in ZnSe, H in CaF₂, muonium in MgO and the radicals ZnH, GaO and InO, HSE06's median miss was 5%, with eight within 30%, which passes our bars of 15% and three quarters. r²SCAN's was 5%, and LAK's 6%. But the only Ga and In among them, in GaO and InO, were 46 and 68% too small in HSE06, 30 and 44% in r²SCAN, and 10 and 12% in LAK. We found no measured coupling of a vacancy, or in a film.", "series": "Hyperfine couplings: oxygen vacancies in amorphous In–Ga oxide (In:Ga = 3:1)", "cell": {"name": "cell 1, site 87", "atoms_with_no_defect": "In54 Ga18 O108", "side_Å": 13.27, "film's_density_g/cm³": 6.51}, "charge": "+1", "metals_about_the_vacant_site_in_the_perfect_film": "In2Ga", "atoms_within_4_Å_of_the_defect_or_described_below,_by_their_numbers_in_this_cell,_xyz_in_Å": "the vacant site: 0.00 0.00 0.00; Ga 68: -1.17 1.33 -0.29; In 2: -1.06 -1.81 -0.35; O 117: 0.85 -2.05 -1.11; In 1: 1.12 -0.52 2.35; O 136: 0.13 -2.33 1.54; O 163: -1.63 1.04 -2.09; In 49: 1.55 -0.65 -2.40; O 139: -0.51 2.98 0.17; O 85: 1.53 1.52 2.24; O 116: -2.81 -1.26 0.60; O 144: -2.83 1.42 0.49; O 137: 2.84 -1.16 1.16; O 174: 1.22 1.28 -3.00; O 86: 3.17 1.31 -0.90; O 106: -0.54 -0.01 3.58; O 78: -1.80 -1.89 -2.52; In 13: 2.02 -3.03 0.48; In 38: 0.42 3.34 2.09; Ga 55: -2.22 -0.27 -3.30; In 35: -1.54 4.66 -0.74; In 34: -0.65 2.24 -3.54", "about_this_form": ["The perfect film here is a lower form of the cell, to which the search for this defect led."], "electrons": "one more than O²⁻, OH⁻, H⁻ and H₂ need", "spin's_spread": {"r²SCAN": 0.039, "LAK": 0.039, "HSE06": 0.035}, "atom_with_the_most_spin_in_its_sphere": {"r²SCAN": "Ga 68", "LAK": "Ga 68", "HSE06": "Ga 68"}, "nuclei,_which_are_any_H_and_the_atoms_with_the_most_spin_or_contact_density": [{"nucleus": "⁶⁹Ga of atom 68", "neighbours": "O at 1.83, 1.84 and 1.88 Å; nearest metal In at 3.14 Å", "from_the_defect_Å": 1.79, "in_the_perfect_film": "O at 1.83, 1.83, 1.86 and 1.88 Å; nearest metal In at 3.25 Å", "moved_from_there_Å": 0.12, "spin_in_s,_p_and_d": {"r²SCAN": "0.093 0.104 0.006", "LAK": "0.095 0.102 0.005", "HSE06": "0.095 0.106 0.009"}, "isotropic_coupling_MHz": {"r²SCAN": 1781, "LAK": 1836, "HSE06": 1797}, "principal_values_MHz": {"r²SCAN": [1713, 1715, 1915], "LAK": [1763, 1765, 1979], "HSE06": [1727, 1729, 1934]}}, {"nucleus": "¹⁷O of atom 163", "neighbours_(and_how_many_O_each_metal_has)": "Ga at 1.88 Å (4 O), Ga at 1.88 Å (3 O), In at 2.13 Å (6 O)", "from_the_defect_Å": 2.85, "in_the_perfect_film": "Ga at 1.87 Å (4 O), Ga at 1.88 Å (4 O), In at 2.11 Å (5 O)", "moved_from_there_Å": 0.09, "spin_in_s,_p_and_d": {"r²SCAN": "0.007 0.062 0.000", "LAK": "0.007 0.066 0.000", "HSE06": "0.008 0.060 0.000"}, "isotropic_coupling_MHz": {"r²SCAN": -63.8, "LAK": -66.7, "HSE06": -64.7}, "principal_values_MHz": {"r²SCAN": [-51.4, -51.5, -88.7], "LAK": [-54.3, -54.5, -91.2], "HSE06": [-52.3, -52.6, -89.3]}}, {"nucleus": "¹⁷O of atom 117", "neighbours_(and_how_many_O_each_metal_has)": "In at 2.03 Å (4 O), In at 2.07 Å (5 O), In at 2.20 Å (6 O)", "from_the_defect_Å": 2.48, "in_the_perfect_film": "In at 2.06 Å (4 O), In at 2.14 Å (6 O), In at 2.22 Å (6 O)", "moved_from_there_Å": 0.4, "spin_in_s,_p_and_d": {"r²SCAN": "0.003 0.045 0.000", "LAK": "0.003 0.049 0.000", "HSE06": "0.003 0.044 0.000"}, "isotropic_coupling_MHz": {"r²SCAN": -27.3, "LAK": -28.3, "HSE06": -27.8}, "principal_values_MHz": {"r²SCAN": [-18.3, -18.6, -45.0], "LAK": [-19.2, -19.9, -45.9], "HSE06": [-18.9, -19.1, -45.5]}}, {"nucleus": "¹¹⁵In of atom 2", "neighbours": "O at 2.07, 2.07, 2.16, 2.29 and 2.29 Å; nearest metal Ga at 3.01 Å", "from_the_defect_Å": 2.13, "in_the_perfect_film": "O at 2.12, 2.14, 2.14, 2.17, 2.27 and 2.32 Å; nearest metal Ga at 3.01 Å", "moved_from_there_Å": 0.04, "spin_in_s,_p_and_d": {"r²SCAN": "0.011 0.016 0.013", "LAK": "0.009 0.016 0.013", "HSE06": "0.013 0.018 0.013"}, "isotropic_coupling_MHz": {"r²SCAN": 308, "LAK": 257, "HSE06": 353}, "principal_values_MHz": {"r²SCAN": [280, 286, 358], "LAK": [228, 232, 311], "HSE06": [323, 327, 409]}}, {"nucleus": "¹¹⁵In of atom 35", "neighbours": "O at 2.08, 2.09, 2.17, 2.17, 2.25 and 2.33 Å; nearest metal Ga at 3.38 Å", "from_the_defect_Å": 4.96, "in_the_perfect_film": "O at 2.08, 2.09, 2.14, 2.18, 2.24 and 2.31 Å; nearest metal Ga at 3.32 Å", "moved_from_there_Å": 0.03, "spin_in_s,_p_and_d": {"r²SCAN": "0.003 0.002 0.001", "LAK": "0.002 0.002 0.001", "HSE06": "0.002 0.002 0.001"}, "isotropic_coupling_MHz": {"r²SCAN": 75.1, "LAK": 62.5, "HSE06": 65.9}, "principal_values_MHz": {"r²SCAN": [72.0, 73.1, 80.1], "LAK": [59.2, 60.2, 68.1], "HSE06": [63.0, 63.8, 70.9]}}, {"nucleus": "¹¹⁵In of atom 34", "neighbours": "O at 2.13, 2.15, 2.16, 2.16, 2.17 and 2.60 Å; nearest metal Ga at 2.97 Å", "from_the_defect_Å": 4.24, "in_the_perfect_film": "O at 2.11, 2.15, 2.16, 2.16 and 2.16 Å; nearest metal Ga at 2.95 Å", "moved_from_there_Å": 0.04, "spin_in_s,_p_and_d": {"r²SCAN": "0.002 0.000 0.001", "LAK": "0.002 0.000 0.001", "HSE06": "0.002 0.000 0.001"}, "isotropic_coupling_MHz": {"r²SCAN": 67.5, "LAK": 51.5, "HSE06": 62.7}, "principal_values_MHz": {"r²SCAN": [66.0, 66.3, 70.3], "LAK": [49.9, 50.2, 54.4], "HSE06": [61.2, 61.3, 65.5]}}], "ESR_pattern's_standard_deviation_mT": {"whole": {"r²SCAN": 79.3, "LAK": 78.9, "HSE06": 81.5}, "without_the_nucleus_that_adds_most": {"r²SCAN": 34.8, "LAK": 28.9, "HSE06": 38.5}}, "run_times": ["r²SCAN single point with spin, and hyperfine couplings, in VASP (179 atoms): 1,307 s on 16 vCPUs (Intel Xeon).", "LAK single point with spin, and hyperfine couplings, in VASP (179 atoms): 2,621 s on 16 vCPUs (Intel Xeon).", "HSE06 single point with spin, and hyperfine couplings, in VASP (179 atoms): 3,726 s on 32 vCPUs (AMD EPYC)."]}